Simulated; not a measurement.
{"formula": "YCo4Sb2", "space_group": "P4_2/mnm", "property": "Mössbauer parameters", "of": {"nucleus": "121Sb"}, "method": {"name": "r²SCAN", "program": "dft", "known_error": "In our tests its isomer shifts missed 16 measured ones by 0.5 mm/s on average, and its quadrupole couplings missed 83 measured ones of various elements, three of them Sb's, by 10% in the median."}, "notes": ["The parameters are for atoms at rest. Velocities are for the γ ray of 37.13 keV. The coupling is eQVzz, for the ground level's tabulated quadrupole moment Q of −543 mb (Stone, IAEA, INDC(NDS)-0833, 2021).", "The hyperfine field rests on the calculated magnetic order, leaves out its orbital and dipolar parts, and isn't given as a value. At Sb in Pd₂MnSb it was 15% too large (Phys. Rev. C 13, OSTI 7362589).", "The isomer shift is against InSb, from the density at the nucleus by a straight line that is fitted to the measured shifts of 16 sites. In our tests that line put InSb itself at +0.47 mm/s, and not at zero. How well it ranks similar crystals hasn't been tested.", "Spin–orbit coupling is left out, which can move the gradients at and beside Sb. In our tests it moved some heavy elements' by next to nothing, and Bi's in Bi₂Se₃ by over half.", "The gradients are those of the magnetic state, whose order, uneven filling of the orbitals or slight distortion can give a site a gradient or an asymmetry that the structure's symmetry forbids.", "The remaining notes are on the crystal's structure and ground state.", "r²SCAN puts the magnetic metals Cr, Fe and Co too low in energy beside many of their compounds, so one that has been made can seem unstable, most of all where that element is among its competing phases.", "r²SCAN can give a metal moments that are too large, or that the real one lacks, and can choose the wrong order."], "values": {"sites": {"Sb": {"isomer_shift_mm_per_s": 2.51, "quadrupole_coupling_mm_per_s": -4.71, "Vzz_1e21_V_per_m2": 10.8, "asymmetry": 0.74, "Vzz_axis": "at right angles to c", "contact_hyperfine_field_T": null}}}, "structure": {"cell": {"a": 7.571, "c": 4.053}, "sites": [["Y", "2a", 0, 0, 0], ["Co", "8i", 0.1317, 0.587, 0], ["Sb", "4f", 0.2835, 0.2835, 0]], "relaxed_in": "r²SCAN", "starting_structure": "a guess, made by putting other elements into a known structure and scaling its cell"}, "ground_state": {"method": "r²SCAN", "program": "dft", "energy_above_hull_meV_per_atom": 227, "magnetic_order": "ferromagnetic"}, "notes_on_the_results": {"notes": ["At Sb the calculation gives a contact hyperfine field of +23.8 T, counted as positive along the crystal's net spin moment.", "By Löwdin's projections, Sb's valence shell holds 1.53 s and 3.94 p electrons, of which the p orbital along the axis of Vzz holds 1.25 electrons, and the two across it 1.35 each on average. These counts move charge from anions to cations, so they compare only between sites with like neighbours, and to about 0.03 electron. In our tests an imbalance of under 0.2 electron followed the gradient poorly. In a few test crystals an s electron was worth about −19 mm/s of shift, and a p electron +1."]}, "run_times": {"this_property": ["r²SCAN single point with electric field gradients, 2 runs (14 atoms, spin-polarised): 53 s (384 k-points) and 92 s (784 k-points) on 16 vCPUs (Intel Xeon).", "r²SCAN single point (14 atoms, 384 k-points, spin-polarised): 71 s on 16 vCPUs (Intel Xeon).", "Together these used 58 vCPU-minutes."]}}